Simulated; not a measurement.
{"formula": "Sr3YbRhO6", "space_group": "R-3c", "property": "altermagnetism and spin splitting", "method": {"name": "r²SCAN", "program": "dft", "known_error": "Its classing of a given order agreed with a second analysis for all 137 antiferromagnets in our tests, so it is as sure as the calculated order and structure."}, "notes": ["The values leave out spin–orbit coupling.", "The remaining notes are on the crystal's structure and ground state.", "r²SCAN binds trivalent Yb too weakly, by about 0.6 eV for each Yb atom beyond its usual error, and divalent YbCl₂ by 0.4, in our tests against measurement. It also puts Yb's filled 4f levels too high, which narrows the gap of a compound of divalent Yb or closes it.", "Beside the open 4f shell of trivalent Ce, Eu or Yb, the gap in r²SCAN usually opens at the 4f levels, and was 4 to 8 times too narrow in our tests on five oxides.", "r²SCAN can choose the wrong magnetic order, or give one to a crystal that really has none."], "structure": {"cell": {"a": 9.757, "c": 11.245}, "sites": [["Sr", "18e", 0.3692, 0, 0.25], ["Yb", "6a", 0, 0, 0.25], ["Rh", "6b", 0, 0, 0], ["O", "36f", 0.0228, 0.1781, 0.387]], "relaxed_in": "r²SCAN", "starting_structure": "a calculated one from the Materials Project"}, "values": {"is_altermagnet": false, "largest_spin_moment_within_a_sphere_μB": 0.84}, "ground_state": {"method": "r²SCAN", "program": "dft", "energy_above_hull_meV_per_atom": 0, "magnetic_order": "antiferromagnetic"}, "notes_on_the_results": {"notes": ["In the calculated order, spins are opposed in all of the Yb–Yb pairs at 5.62 Å and in all at 5.94 Å. The real crystal's pattern can be another.", "It isn't an altermagnet, since an inversion takes one spin's atoms to the other's, which makes the two spins' bands the same at every k-point. None of the orders that were searched is one."]}}